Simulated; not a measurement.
{"reaction": "CrO2(NH2)2 → CrO2(NH2) + NH2", "what": "Loss of NH2 from diamidodioxochromium as a radical, in the gas", "ligands": {"NH2": "amido"}, "about": "Each species is calculated as one uncharged molecule in vacuum, in its lowest form found, whatever its form in a real solid, liquid or vapour. Molecules are chosen to fill series, and some have never been made.", "series": ["Loss of NH2 from MO2(NH2)2 as a radical, in the gas", "Loss of X from CrO2X2 as a radical, in the gas"], "method": {"program": "The DFT code, in Gaussian basis sets, with all electrons and scalar relativity (X2C).", "structures": "Shapes, conformers and spins were searched with the learned potential OrbMol-v2. The lowest few of each spin were then relaxed in PBE0-D3(BJ), which also gave the harmonic vibrations. That used x2c-TZVPPall on C and H, and the energies' basis on other atoms.", "energies": "Single points on those structures, each with a search for lower electronic states, in x2c-TZVPPall (quadruple zeta from K on) with added diffuse functions, and with no counterpoise correction. Open shells are unrestricted, and so is a singlet where that lowers it. Each species has the spin that is lowest in ωB97M-V, which is the main method. ωB97M(2) is a double hybrid. Its second-order term can fail badly for a partly filled d shell, above all in the first row.", "CCSD(T)": "On restricted Hartree–Fock orbitals, in x2c-TZVPPall, plus MP2's change on going to x2c-QZVPPall with added diffuse functions. Hf to Hg instead have cc-pwCVTZ-PP and cc-pwCVQZ-PP, with core potentials. The valence is correlated, with any shells just under it, and the rest is frozen. It isn't extrapolated to a complete basis.", "thermal_terms": "An ideal gas at 1 bar, of rigid rotors with PBE0-D3(BJ)'s unscaled harmonic vibrations. The entropy of modes under about 100 cm⁻¹ is damped by Grimme's formula. Only one conformer counts, so entropies and free energies of floppy molecules are rough. All the methods share these terms, and the spin–orbit shift.", "charges_and_bond_orders": "Intrinsic charges and spin populations come from the DFT code's own form of intrinsic atomic orbitals, and bond orders are Wiberg–Mayer indices in similar orbitals.", "spin_orbit_coupling": "Only degenerate radicals' first-order lowering is counted, from their PBE0 orbitals, or for a free atom from the DFT code's built-in PBE atom."}, "check_against_measurements": "This reaction counts as unchecked, as the check had too few cases like it. On 30 measured transition metals' bond enthalpies (nearly all to F, Cl or methyl, and none of them to Zr or Hf), ωB97M-V is off by a mean of 18 kJ/mol (4.8%), and passes the marks that were set beforehand.", "check_of_the_search": "Of 139 random reactions that were searched again, with 2.5 times the effort and other random starts, 0 of 263 species and 2 of 32 saddles came out over 4 kJ/mol lower. The largest fall in a barrier was 41 kJ/mol (13%). The reaction enthalpies moved by a mean of 0.1 kJ/mol (0.04%). That leaves out 1 whose repeat hadn't ended.", "doubts": ["Some of these results are doubtful; see the notes after them."], "products_less_reactants": {"enthalpy_at_298_K_kJ_per_mol": {"ωB97M-V": 242.7, "PBE0-D3(BJ)": 251.3, "r²SCAN-D4": 284.3, "ωB97M(2)": 306.8, "CCSD(T)": 269.3}, "agreement": "The 5 values agree on its sign. They span 64 kJ/mol, or 26% of ωB97M-V's.", "its_parts_kJ_per_mol": {"ωB97M-V electronic energy": 255.5, "spin–orbit shift": 0.0, "PBE0-D3(BJ) zero-point energy": -16.9, "heating to 298 K": 4.0}, "PBE0-D3(BJ)_entropy_at_298_K_J_per_mol_K": 161, "ωB97M-V_Gibbs_energy_at_1_bar_kJ_per_mol": {"298 K": 195, "500 K": 163, "700 K": 132}, "D3(BJ)_dispersion's_part_of_PBE0's_value_kJ_per_mol": 6.5}, "the_broken_bond_in_PBE0-D3(BJ)": {"ligand": "NH2", "distances_Å": {"Cr–N": 1.799}, "bond_order": 0.96, "relaxed_force_constant_N_per_m": 347, "ligand's_intrinsic_charge_e": -0.23, "ligand's_Bader_charge_e": -0.35, "electronic_energy_to_part_the_unrelaxed_fragments_kJ_per_mol": 295, "their_relaxation_afterwards_kJ_per_mol": {"the rest": -24, "the ligand": -7}}, "ceilings_on_the_rate": {"method": "A rough ceiling, as no path was searched: the equilibrium constant, times the rate at which the two products would rejoin if every collision of hard spheres 5 Å across did so, and at most kT/h. A barrier to rejoining, a change of spin or the need to line up makes the real rate lower, perhaps by powers of ten. It's the forward rate alone, in the high-pressure limit, so a small molecule at a reactor's pressure can be far slower, and a surface far faster. The rates aren't checked against measurements, and an error of 10 kJ/mol changes one 8-fold at 300 °C. The methods share their entropies, whose error can be tenfold too, and isn't in the spread.", "200 °C": {"log10_of_the_rate_per_s": {"ωB97M-V": -8.4, "PBE0-D3(BJ)": -9.4, "r²SCAN-D4": -13.0, "ωB97M(2)": -15.5, "CCSD(T)": -11.4}, "spread_across_methods_in_powers_of_ten": 7.1, "in_ωB97M-V": {"set_by": "the products' parting", "ΔH_kJ_per_mol": 241, "log10_of_the_prefactor_of_exp(−ΔH/RT)_per_s": 18.2}}, "300 °C": {"log10_of_the_rate_per_s": {"ωB97M-V": -3.8, "PBE0-D3(BJ)": -4.6, "r²SCAN-D4": -7.6, "ωB97M(2)": -9.7, "CCSD(T)": -6.2}, "spread_across_methods_in_powers_of_ten": 5.8, "in_ωB97M-V": {"set_by": "the products' parting", "ΔH_kJ_per_mol": 240, "log10_of_the_prefactor_of_exp(−ΔH/RT)_per_s": 18.1}}, "400 °C": {"log10_of_the_rate_per_s": {"ωB97M-V": -0.6, "PBE0-D3(BJ)": -1.3, "r²SCAN-D4": -3.8, "ωB97M(2)": -5.6, "CCSD(T)": -2.7}, "spread_across_methods_in_powers_of_ten": 5.0, "in_ωB97M-V": {"set_by": "the products' parting", "ΔH_kJ_per_mol": 239, "log10_of_the_prefactor_of_exp(−ΔH/RT)_per_s": 17.9}}}, "species": [{"species": "CrO2(NH2)2", "name": "diamidodioxochromium", "formula": "H4CrN2O2", "spin": "singlet", "starts_relaxed": {"by the learned potential": 32, "by DFT, until clearly higher": 1}, "in_PBE0-D3(BJ)": {"bonds_to_the_centre": [{"ligand": "O", "count": 2, "distances_Å": {"Cr–O": 1.55}, "bond_order": 1.81, "relaxed_force_constant_N_per_m": 857, "ligand's_intrinsic_charge_e": -0.49}, {"ligand": "NH2", "count": 2, "distances_Å": {"Cr–N": 1.799}, "bond_order": 0.96, "relaxed_force_constant_N_per_m": 347, "ligand's_intrinsic_charge_e": -0.23}], "angles_degrees": {"N–Cr–N": [111], "N–Cr–O": [108], "O–Cr–O": [115]}, "centre's_charge_e": {"intrinsic": 1.44, "Bader": 2.11}, "dipole_moment_D": 3.04, "highest_filled_level_eV": -7.38, "orbital_gap_eV": 4.57, "zero_point_energy_kJ_per_mol": 151.3, "entropy_at_298_K_J_per_mol_K": 340, "strongest_harmonic_infrared_bands_[cm⁻¹,km/mol]": [[177, 291], [772, 237], [1139, 252], [3596, 199], [3717, 91]], "atoms_Å": "Cr 0.000 0.000 0.000; O 0.170 -0.865 1.275; O -1.361 0.733 -0.119; N 1.293 1.251 0.015; H 1.137 2.188 -0.319; H 2.123 1.161 0.578; N 0.156 -1.092 -1.421; H 0.590 -1.998 -1.358; H -0.395 -0.971 -2.255"}}, {"species": "CrO2(NH2)", "name": "amidodioxochromium", "formula": "H2CrNO2", "spin": "doublet", "⟨S²⟩_in_ωB97M-V": 0.783, "starts_relaxed": {"by the learned potential": 24, "by DFT, until clearly higher": 5}, "in_PBE0-D3(BJ)": {"bonds_to_the_centre": [{"ligand": "O", "count": 2, "distances_Å": {"Cr–O": 1.564}, "bond_order": 1.79, "relaxed_force_constant_N_per_m": 811, "ligand's_intrinsic_charge_e": -0.57}, {"ligand": "NH2", "count": 1, "distances_Å": {"Cr–N": 1.796}, "bond_order": 1.04, "relaxed_force_constant_N_per_m": 402, "ligand's_intrinsic_charge_e": -0.26}], "angles_degrees": {"N–Cr–O": [120], "O–Cr–O": [120]}, "centre's_charge_e": {"intrinsic": 1.4, "Bader": 1.92}, "centre's_intrinsic_spin_population": 1.3, "dipole_moment_D": 4.19, "highest_filled_level_eV": -8.16, "orbital_gap_eV": 4.64, "zero_point_energy_kJ_per_mol": 84.0, "entropy_at_298_K_J_per_mol_K": 306, "strongest_harmonic_infrared_bands_[cm⁻¹,km/mol]": [[630, 140], [1076, 101], [1090, 324], [3562, 93], [3667, 49]], "atoms_Å": "Cr 0.000 0.000 0.000; O -0.104 -1.534 -0.289; O 0.091 1.019 -1.183; N 0.013 0.593 1.696; H 0.076 1.566 1.963; H -0.043 -0.001 2.512"}}, {"species": "NH2", "name": "aminyl radical", "formula": "H2N", "smiles": "[NH2]", "spin": "doublet", "⟨S²⟩_in_ωB97M-V": 0.753}], "notes_on_the_results": {"doubts": ["ωB97M-V's reaction energy is 27 kJ/mol below CCSD(T)'s 282 (both electronic), so the main value is unsure.", "CCSD(T) is unsure for CrO2(NH2), whose T1 diagnostic is 0.044."]}, "run_times": ["search over shapes, conformers and spins, with the learned potential OrbMol-v2, 3 runs (3 to 9 atoms): 13 to 52 s each on 4 vCPUs (AMD EPYC, Intel Xeon).", "PBE0-D3(BJ) relaxations and vibrations, in the DFT code, 3 runs (3 to 9 atoms): 11 to 646 s each on 4 vCPUs (AMD EPYC).", "single points in four functionals, with PBE0's charges and bond orders, in the DFT code, 3 runs (3 to 9 atoms): 13 to 85 s each on 4 vCPUs (AMD EPYC).", "CCSD(T) in a triple-zeta basis, and MP2 in a quadruple-zeta one, in the DFT code, 2 runs (6 to 9 atoms): 104 to 182 s each on 8 vCPUs (AMD EPYC).", "CCSD(T) in a triple-zeta basis, and MP2 in a quadruple-zeta one, in the DFT code (3 atoms): 6 s on 4 vCPUs (AMD EPYC).", "PBE0-D3(BJ) single points of the two unrelaxed fragments, in the DFT code (6 atoms): 10 s on 4 vCPUs (AMD EPYC)."]}